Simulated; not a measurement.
{"formula": "Bi3(TeO6)(BO3)", "space_group": "P6_3", "property": "point defect", "of": {"defect": "O vacancy", "site": ["O", "6c", 0.2141, 0.7538, 0.3395]}, "method": {"name": "DD-RSH-CAM supercell at one k-point, with the atoms held where r²SCAN left them after a search in PBEsol, and corrected for its size", "program": "VASP 6.6.1, with our DFT code for the band gap and the permittivities, and pydefect 0.10.1 for the correction", "known_error": "Seven anion vacancies' levels were 0.2 eV from measured ones on average."}, "notes": ["Charges from +2 to 0 were calculated, in a supercell of 84 atoms whose images lie 10.6 Å apart. There, at one mean-value k-point, away from Γ, VASP relaxed nine defect structures with PBEsol, and then, with r²SCAN, the best at each charge that the defect held. A relaxation stops, often at its first step in the second functional, once it is predicted to gain under 4 meV more in the first or 8 meV in the second, and that gain is counted. One that runs out of steps may have up to 50 meV left. The size correction (after Kumagai and Oba) uses a static permittivity of 18 to 44 by axis. Of three sites it is on the one that is lowest at a charge of +2, by 0.20 and 0.75 eV in PBEsol. Its other charges were started only there, and on another site its levels may differ.", "In our tests on nine oxides of Zn, Cd or main-group metals, DD-RSH-CAM's gap was always wider than the measured one, by 0.7 eV on average. So this gap may be too wide, and levels may lie nearer one edge or both than is given.", "The remaining notes are on the crystal's structure and ground state.", "With spin–orbit coupling a gap in r²SCAN is usually too narrow, so it needn't be nearer the real one than the gap without."], "caution": "Some of these results are doubtful; see the notes after them.", "values": {"host_band_gap_eV": 4.84, "stable_charges": [2, 0], "further_charges_may_be_stable": true, "transition_levels": [{"charges": "+2/0", "above_valence_band_eV": 2.37, "below_conduction_band_eV": 2.48}]}, "structure": {"cell": {"a": 8.798, "c": 5.87}, "sites": [["Bi", "6c", 0.0491, 0.3466, 0], ["B", "2a", 0, 0, 0.1851], ["Te", "2b", "1/3", "2/3", 0.5275], ["O", "6c", 0.079, 0.1799, 0.6798], ["O", "6c", 0.1249, 0.5842, 0.7161], ["O", "6c", 0.2141, 0.7538, 0.3395]], "relaxed_in": "r²SCAN", "starting_structure": "a measured one from the Crystallography Open Database"}, "ground_state": {"method": "r²SCAN", "program": "our DFT code", "energy_above_hull_meV_per_atom": 0, "magnetic_order": "none"}, "notes_on_the_results": {"notes": ["VASP then ran DD-RSH-CAM on three of the defect's structures and on the perfect cell, with the atoms held. Those are the states that were stable in r²SCAN or might become so, and the hybrid hasn't tested any other charge. The valence-band top is the perfect cell's highest level, moved by r²SCAN's step from its k-point to the true top, and the gap of 4.8 eV is DD-RSH-CAM's by our DFT code. These values leave out spin–orbit coupling, which narrows the ground state's gap by 0.45 eV. DD-RSH-CAM's share of exact exchange falls from 100% at short range to 21% at long range, which is the inverse of the crystal's electronic permittivity, and is half way between at 0.4 Å.", "As the Fermi level rises through the gap, the defect's charge goes from +2 to 0. (+2/0) lies 2.37 eV above the valence-band top and 2.48 eV below the conduction-band bottom. It takes more than one electron at once (negative U), and there the charge +1 lies 0.31 eV higher. No negative state was found to be stable in the gap.", "Counting from the valence-band top, the study from r²SCAN's energies, in HSE06's gap of 4.0 eV, has (+2/0) at 1.66 eV. That puts (+2/0) 2.37 eV below HSE06's conduction-band bottom.", "At a charge of +2, its nearest Te (at first 1.93 Å away) moves about 0.25 Å outwards, and its nearest Bi (at first 2.23 Å away) moves about 0.3 Å outwards. At a charge of 0, its nearest Te (at first 1.93 Å away) moves about 0.2 Å inwards, and its nearest Bi (at first 2.23 Å away) moves about 0.3 Å outwards.", "At a charge of 0, DD-RSH-CAM leaves a force of 1.0 eV/Å, net of any in the perfect cell, on an atom, so that state might gain up to some tenths of an eV by relaxing.", "No run was made at a negative charge, since the search stops where PBEsol shows no level of the defect's own for more electrons, so such a state isn't ruled out.", "The remaining notes are on the crystal's structure and ground state.", "Without spin–orbit coupling, a wide gap in r²SCAN of an oxide of Bi is typically within about 10% of the measured edge of absorption."]}, "run_times": {"this_property": ["Our DFT code, r²SCAN DFPT permittivity and Born charges with their ground state (28 atoms, 36 k-points, further k-points of its own for the field's response): 35 s on 16 vCPUs (AMD EPYC).", "Our DFT code, RPA@r²SCAN dielectric matrix at one q-point with its ground state (28 atoms, 2 k-points, 1,642 empty bands, 150 eV screening cutoff): 49 s on 16 vCPUs (AMD EPYC).", "Our DFT code, DD-RSH-CAM single point (28 atoms, 36 k-points): 94 s on 16 vCPUs (AMD EPYC).", "Our DFT code, DD-RSH-CAM's screened stand-in single point with band energies (28 atoms, 36 k-points, bands at 4 k-points): 5.0 min on 16 vCPUs (AMD EPYC).", "Our DFT code, HSE06 single point with band energies (28 atoms, 36 k-points, bands at 4 k-points): 3.6 min on 16 vCPUs (AMD EPYC).", "Our DFT code, r²SCAN single point with band energies (28 atoms, 80 k-points, bands at 4 k-points): 34 s on 4 vCPUs (AMD EPYC).", "Our DFT code, r²SCAN DFPT Γ-point phonons, permittivity and Born charges with their ground state (28 atoms, 36 k-points, further k-points of its own for the field's response): 1.8 min on 16 vCPUs (AMD EPYC).", "pydefect, finite-size charge corrections, 10 runs: 2 to 3 s each on 4 vCPUs, summing to 23 s.", "Its runs, timed or not, include those on the perfect crystal, and the semilocal search for the defect's structures."]}}